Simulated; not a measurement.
{"formula": "AgIn4F12", "space_group": "I4/mmm", "property": "electric field gradients and quadrupole couplings", "method": {"name": "r²SCAN", "program": "dft", "known_error": "In our tests on 74 crystals, 83 quadrupole couplings of various elements lay typically 10% from the measured ones, and within 25% four times in five, though small ones can be far off."}, "notes": ["The gradients are for atoms at rest. Vzz is the tensor's principal value of largest size. A coupling is the size of eQVzz/h, for the isotope's tabulated quadrupole moment Q (Stone, IAEA, INDC(NDS)-0833, 2021). A site's number counts its element's sites in the structure's order.", "Spin–orbit coupling is left out, which can move the gradients at and beside In. In our tests it moved some heavy elements' by next to nothing, and Bi's in Bi₂Se₃ by over half."], "caution": "Some of these results are doubtful; see the notes after them.", "structure": {"cell": {"a": 8.303, "c": 8.115}, "sites": [["Ag", "2a", 0, 0, 0], ["In", "8f", 0.25, 0.25, 0.25], ["F", "8h", 0.2943, 0.2943, 0], ["F", "16n", 0, 0.2477, 0.1976]], "relaxed_in": "r²SCAN", "starting_structure": "a calculated one from the Alexandria database"}, "values": {"sites": {"Ag": {"Vzz_1e21_V_per_m2": -1.58, "asymmetry": 0.0}, "In": {"Vzz_1e21_V_per_m2": -2.59, "asymmetry": 0.92, "Vzz_axis": "along c", "isotope": "115In", "quadrupole_coupling_size_MHz": 48.3, "highest_NQR_line_MHz": 7.48}, "F1": {"Vzz_1e21_V_per_m2": 13.4, "asymmetry": 0.12}, "F2": {"Vzz_1e21_V_per_m2": 11.8, "asymmetry": 0.3}}}, "ground_state": {"method": "r²SCAN", "program": "dft", "energy_above_hull_meV_per_atom": 115, "magnetic_order": "none"}, "notes_on_the_results": {"notes": ["By Löwdin's projections, In's p orbital along the axis of Vzz holds 0.31 electrons, and the two across it 0.30 each on average. These counts move charge from anions to cations, so they compare only between sites with like neighbours, and to about 0.03 electron. In our tests an imbalance of under 0.2 electron followed the gradient poorly.", "At Ag, F1 and F2, a coarser mesh of k-points may change the gradient by up to a quarter, or by 0.04 × 10²¹ V/m² where it is small.", "Where the asymmetry is near 1, Vzz's sign and axis say little.", "The remaining notes are on the crystal's structure and ground state.", "The ground state's Fermi level lies about 1.5 eV above a gap of about 2.1 eV, with 1 electron between them for every 17 atoms.", "In our runs, under 1% of the halogen-rich crystals that began from a measured structure were metals without moments. So the real crystal may distort, split its valences or take moments, and have a gap, though HSE06 seldom opened one in such a metal's own structure."]}, "run_times": {"this_property": ["r²SCAN single point with electric field gradients (17 atoms, 9×9×9 k-mesh): 10 s on 16 vCPUs (AMD EPYC).", "r²SCAN single point with electric field gradients (17 atoms, 7×7×7 k-mesh): 24 s on 4 vCPUs (AMD EPYC).", "r²SCAN single point (17 atoms, 7×7×7 k-mesh): 28 s on 4 vCPUs (AMD EPYC).", "Together these used 6.1 vCPU-minutes."]}}